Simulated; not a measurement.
{"material": "amorphous Ti₀.₆La₀.₄O₁.₃₁N₀.₃₃ on 4H-SiC", "family": "amorphous insulators on GaN and silicon carbide", "design": {"channel": "4H-SiC", "host": "Ti", "guest": "La", "share": 0.4, "nitrogen": 0.2}, "what": "one periodic stack of amorphous Ti₀.₆La₀.₄O₁.₃₁N₀.₃₃ and 4H-SiC(0001), with two interfaces", "formula": "La14Ti21C120H24N14O54Si120", "method": "Quenched from the melt with the learned potential PET-MAD, and partly relaxed in r²SCAN with the channel's inner planes held. The barriers use this stack's line-up, HSE06 edges for the channel, and dielectric-dependent PBE0 edges for the vibrating glass. The channel is two mirrored halves, whose backs are capped with hydrogen and face each other across a gap.", "check_against_measurements": {"summary": "Barriers for holes were compared with 18 photoemission values from three groups, mostly of simple oxides on GaN. A change of insulator within one group's values was 0.63 eV off, against 1.03 eV for predicting no change, but among the metal oxides alone it was hardly better than predicting no change. Barriers for electrons failed the same check (1.6 eV off, no better than no change), and oxynitrides, the interface's own dipole and the other properties are unchecked.", "properties": {"barrier for holes": {"bar": "missed, with an error in a change of 0.63 eV, where 0.5 was allowed and predicting no change gives 1.03", "least_change_taken_as_resolved": "0.65 eV"}}, "failed": {"barrier for electrons": "an error in a change of 1.63 eV, against a bar of 0.50 and 1.60 for predicting no change"}}, "known_limit": "Against 12 measured cases on GaN and SiC, ten of this method's conduction edges were within about 0.8 eV, as often high as low. MgO's was about 3 eV too low, and that of an oxide of Al and Ti 1.5 eV too high. So a change in the barrier for electrons between insulators was no better than predicting none.", "caveats": ["By our own rule, a cell is partly crystallised if its cations' strongest Bragg peak is over half a perfect crystal's. Glassy ones have 0.15 to 0.4 of it, and some lie between.", "The hybrid's gaps of these glasses can miss those of real films by about 2 eV either way. Silica's is 9.9 eV against a measured 8.9 (Afanas'ev and Stesmans, 2000), and MgO's barriers on GaN are 2.3 eV for holes and 0.1 for electrons, against a measured 1.2 and 2.8 (Supardan and colleagues, 2019)."], "quench_ps": 14.1, "partly_crystallised": false, "strongest_bragg_peak_of_the_cations": 0.248, "barriers_ev": {"electrons": -0.349, "holes": 1.235}, "r2scan_gap_at_one_k_point_ev": 1.434, "largest_force_left_ev_angstrom": 0.043, "structure_from_learned_potential": {"lattice_angstrom": [[9.228, 5.328, 0.0], [-9.228, 5.328, 0.0], [0.0, 0.0, 43.945]], "sites_fractional": [["Si", 0.0002, 0.4993, 0.6228], ["Si", 0.1611, 0.8283, 0.6241], ["Si", 0.9983, 0.9967, 0.6225], ["Si", 0.1622, 0.329, 0.6228], ["Si", 0.3283, 0.6623, 0.6232], ["Si", 0.3317, 0.1641, 0.6236], ["Si", 0.4915, 0.5001, 0.6238], ["Si", 0.666, 0.8319, 0.625], ["Si", 0.4949, 0.9954, 0.6238], ["Si", 0.6649, 0.3323, 0.6227], ["Si", 0.8276, 0.6611, 0.6252], ["Si", 0.8328, 0.1642, 0.6208], ["C", 0.1658, 0.6664, 0.6087], ["C", 0.3296, 0.9965, 0.6095], ["C", 0.1648, 0.1637, 0.6089], ["C", 0.3271, 0.4972, 0.6085], ["C", 0.4979, 0.8299, 0.6102], ["C", 0.4972, 0.3338, 0.6099], ["C", 0.6627, 0.664, 0.6103], ["C", 0.8316, 0.9963, 0.6087], ["C", 0.663, 0.1631, 0.6094], ["C", 0.8318, 0.4985, 0.6092], ["C", 0.9952, 0.8284, 0.6099], ["C", 0.9981, 0.3315, 0.6083], ["Si", 0.1669, 0.6671, 0.5661], ["Si", 0.3325, 0.9991, 0.5665], ["Si", 0.1664, 0.1661, 0.5661], ["Si", 0.3323, 0.4997, 0.566], ["Si", 0.4996, 0.8326, 0.5667], ["Si", 0.4994, 0.3337, 0.5666], ["Si", 0.6661, 0.6663, 0.5669], ["Si", 0.833, 0.9989, 0.566], ["Si", 0.6657, 0.1659, 0.5662], ["Si", 0.8331, 0.5002, 0.5664], ["Si", 0.9991, 0.8321, 0.5666], ["Si", 0.0, 0.3334, 0.5658], ["C", 0.1667, 0.5, 0.5521], ["C", 0.3333, 0.8333, 0.5521], ["C", 0.1667, 1.0, 0.5521], ["C", 0.3333, 0.3333, 0.5521], ["C", 0.5, 0.6667, 0.5521], ["C", 0.5, 0.1667, 0.5521], ["C", 0.6667, 0.5, 0.5521], ["C", 0.8333, 0.8333, 0.5521], ["C", 0.6667, 1.0, 0.5521], ["C", 0.8333, 0.3333, 0.5521], ["C", 0.0, 0.6667, 0.5521], ["C", 0.0, 0.1667, 0.5521], ["Si", 0.1667, 0.5, 0.509], ["Si", 0.3333, 0.8333, 0.509], ["Si", 0.1667, 1.0, 0.509], ["Si", 0.3333, 0.3333, 0.509], ["Si", 0.5, 0.6667, 0.509], ["Si", 0.5, 0.1667, 0.509], ["Si", 0.6667, 0.5, 0.509], ["Si", 0.8333, 0.8333, 0.509], ["Si", 0.6667, 1.0, 0.509], ["Si", 0.8333, 0.3333, 0.509], ["Si", 0.0, 0.6667, 0.509], ["Si", 0.0, 0.1667, 0.509], ["C", 0.1667, 0.6667, 0.4947], ["C", 0.3333, 0.0, 0.4947], ["C", 0.1667, 0.1667, 0.4947], ["C", 0.3333, 0.5, 0.4947], ["C", 0.5, 0.8333, 0.4947], ["C", 0.5, 0.3333, 0.4947], ["C", 0.6667, 0.6667, 0.4947], ["C", 0.8333, 0.0, 0.4947], ["C", 0.6667, 0.1667, 0.4947], ["C", 0.8333, 0.5, 0.4947], ["C", 0.0, 0.8333, 0.4947], ["C", 0.0, 0.3333, 0.4947], ["Si", 0.1667, 0.6667, 0.4517], ["Si", 0.3333, 0.0, 0.4517], ["Si", 0.1667, 0.1667, 0.4517], ["Si", 0.3333, 0.5, 0.4517], ["Si", 0.5, 0.8333, 0.4517], ["Si", 0.5, 0.3333, 0.4517], ["Si", 0.6667, 0.6667, 0.4517], ["Si", 0.8333, 0.0, 0.4517], ["Si", 0.6667, 0.1667, 0.4517], ["Si", 0.8333, 0.5, 0.4517], ["Si", 0.0, 0.8333, 0.4517], ["Si", 0.0, 0.3333, 0.4517], ["C", 1.0, 0.5, 0.4375], ["C", 0.1667, 0.8333, 0.4375], ["C", 0.0, 0.0, 0.4375], ["C", 0.1667, 0.3333, 0.4375], ["C", 0.3333, 0.6667, 0.4375], ["C", 0.3333, 0.1667, 0.4375], ["C", 0.5, 0.5, 0.4375], ["C", 0.6667, 0.8333, 0.4375], ["C", 0.5, 1.0, 0.4375], ["C", 0.6667, 0.3333, 0.4375], ["C", 0.8333, 0.6667, 0.4375], ["C", 0.8333, 0.1667, 0.4375], ["Si", 1.0, 0.5, 0.3944], ["Si", 0.1667, 0.8333, 0.3944], ["Si", 0.0, 0.0, 0.3944], ["Si", 0.1667, 0.3333, 0.3944], ["Si", 0.3333, 0.6667, 0.3944], ["Si", 0.3333, 0.1667, 0.3944], ["Si", 0.5, 0.5, 0.3944], ["Si", 0.6667, 0.8333, 0.3944], ["Si", 0.5, 1.0, 0.3944], ["Si", 0.6667, 0.3333, 0.3944], ["Si", 0.8333, 0.6667, 0.3944], ["Si", 0.8333, 0.1667, 0.3944], ["C", 0.1667, 0.6667, 0.3801], ["C", 0.3333, 0.0, 0.3801], ["C", 0.1667, 0.1667, 0.3801], ["C", 0.3333, 0.5, 0.3801], ["C", 0.5, 0.8333, 0.3801], ["C", 0.5, 0.3333, 0.3801], ["C", 0.6667, 0.6667, 0.3801], ["C", 0.8333, 0.0, 0.3801], ["C", 0.6667, 0.1667, 0.3801], ["C", 0.8333, 0.5, 0.3801], ["C", 0.0, 0.8333, 0.3801], ["C", 0.0, 0.3333, 0.3801], ["H", 0.1667, 0.6667, 0.3557], ["H", 0.3333, 0.0, 0.3557], ["H", 0.1667, 0.1667, 0.3557], ["H", 0.3333, 0.5, 0.3557], ["H", 0.5, 0.8333, 0.3557], ["H", 0.5, 0.3333, 0.3557], ["H", 0.6667, 0.6667, 0.3557], ["H", 0.8333, 0.0, 0.3557], ["H", 0.6667, 0.1667, 0.3557], ["H", 0.8333, 0.5, 0.3557], ["H", 0.0, 0.8333, 0.3557], ["H", 0.0, 0.3333, 0.3557], ["Si", 0.0058, 0.504, 0.0009], ["Si", 0.1723, 0.8359, 0.001], ["Si", 0.0033, 0.0007, 0.0014], ["Si", 0.1658, 0.3312, 0.9992], ["Si", 0.3417, 0.6756, 0.9994], ["Si", 0.3295, 0.1672, 0.9991], ["Si", 0.4994, 0.5018, 0.9979], ["Si", 0.6751, 0.8351, 0.0], ["Si", 0.5033, 0.0068, 0.9995], ["Si", 0.6724, 0.3343, 0.9999], ["Si", 0.8383, 0.668, 0.0002], ["Si", 0.8319, 0.1627, 0.9999], ["C", 0.1732, 0.6703, 0.0149], ["C", 0.3354, 0.0039, 0.014], ["C", 0.167, 0.168, 0.0149], ["C", 0.333, 0.5016, 0.0129], ["C", 0.5082, 0.8395, 0.0137], ["C", 0.5011, 0.334, 0.0125], ["C", 0.6689, 0.6658, 0.0135], ["C", 0.8371, 0.0002, 0.015], ["C", 0.6695, 0.1684, 0.0149], ["C", 0.8369, 0.5022, 0.0145], ["C", 0.0034, 0.8343, 0.0148], ["C", 0.0003, 0.3325, 0.0136], ["Si", 0.1681, 0.6673, 0.0575], ["Si", 0.3339, 0.001, 0.0571], ["Si", 0.1668, 0.1672, 0.0575], ["Si", 0.333, 0.5002, 0.0566], ["Si", 0.5016, 0.8345, 0.0569], ["Si", 0.5, 0.3334, 0.0564], ["Si", 0.6667, 0.6661, 0.0569], ["Si", 0.8337, 0.0, 0.0576], ["Si", 0.667, 0.1669, 0.0574], ["Si", 0.8337, 0.5004, 0.0573], ["Si", 0.0005, 0.8333, 0.0576], ["Si", 0.0001, 0.333, 0.0569], ["C", 0.1667, 0.5, 0.0715], ["C", 0.3333, 0.8333, 0.0715], ["C", 0.1667, 1.0, 0.0715], ["C", 0.3333, 0.3333, 0.0715], ["C", 0.5, 0.6667, 0.0715], ["C", 0.5, 0.1667, 0.0715], ["C", 0.6667, 0.5, 0.0715], ["C", 0.8333, 0.8333, 0.0715], ["C", 0.6667, 1.0, 0.0715], ["C", 0.8333, 0.3333, 0.0715], ["C", 0.0, 0.6667, 0.0715], ["C", 0.0, 0.1667, 0.0715], ["Si", 0.1667, 0.5, 0.1146], ["Si", 0.3333, 0.8333, 0.1146], ["Si", 0.1667, 1.0, 0.1146], ["Si", 0.3333, 0.3333, 0.1146], ["Si", 0.5, 0.6667, 0.1146], ["Si", 0.5, 0.1667, 0.1146], ["Si", 0.6667, 0.5, 0.1146], ["Si", 0.8333, 0.8333, 0.1146], ["Si", 0.6667, 1.0, 0.1146], ["Si", 0.8333, 0.3333, 0.1146], ["Si", 0.0, 0.6667, 0.1146], ["Si", 0.0, 0.1667, 0.1146], ["C", 0.1667, 0.6667, 0.1289], ["C", 0.3333, 0.0, 0.1289], ["C", 0.1667, 0.1667, 0.1289], ["C", 0.3333, 0.5, 0.1289], ["C", 0.5, 0.8333, 0.1289], ["C", 0.5, 0.3333, 0.1289], ["C", 0.6667, 0.6667, 0.1289], ["C", 0.8333, 0.0, 0.1289], ["C", 0.6667, 0.1667, 0.1289], ["C", 0.8333, 0.5, 0.1289], ["C", 0.0, 0.8333, 0.1289], ["C", 0.0, 0.3333, 0.1289], ["Si", 0.1667, 0.6667, 0.1719], ["Si", 0.3333, 0.0, 0.1719], ["Si", 0.1667, 0.1667, 0.1719], ["Si", 0.3333, 0.5, 0.1719], ["Si", 0.5, 0.8333, 0.1719], ["Si", 0.5, 0.3333, 0.1719], ["Si", 0.6667, 0.6667, 0.1719], ["Si", 0.8333, 0.0, 0.1719], ["Si", 0.6667, 0.1667, 0.1719], ["Si", 0.8333, 0.5, 0.1719], ["Si", 0.0, 0.8333, 0.1719], ["Si", 0.0, 0.3333, 0.1719], ["C", 1.0, 0.5, 0.1861], ["C", 0.1667, 0.8333, 0.1861], ["C", 0.0, 0.0, 0.1861], ["C", 0.1667, 0.3333, 0.1861], ["C", 0.3333, 0.6667, 0.1861], ["C", 0.3333, 0.1667, 0.1861], ["C", 0.5, 0.5, 0.1861], ["C", 0.6667, 0.8333, 0.1861], ["C", 0.5, 1.0, 0.1861], ["C", 0.6667, 0.3333, 0.1861], ["C", 0.8333, 0.6667, 0.1861], ["C", 0.8333, 0.1667, 0.1861], ["Si", 1.0, 0.5, 0.2292], ["Si", 0.1667, 0.8333, 0.2292], ["Si", 0.0, 0.0, 0.2292], ["Si", 0.1667, 0.3333, 0.2292], ["Si", 0.3333, 0.6667, 0.2292], ["Si", 0.3333, 0.1667, 0.2292], ["Si", 0.5, 0.5, 0.2292], ["Si", 0.6667, 0.8333, 0.2292], ["Si", 0.5, 1.0, 0.2292], ["Si", 0.6667, 0.3333, 0.2292], ["Si", 0.8333, 0.6667, 0.2292], ["Si", 0.8333, 0.1667, 0.2292], ["C", 0.1667, 0.6667, 0.2435], ["C", 0.3333, 0.0, 0.2435], ["C", 0.1667, 0.1667, 0.2435], ["C", 0.3333, 0.5, 0.2435], ["C", 0.5, 0.8333, 0.2435], ["C", 0.5, 0.3333, 0.2435], ["C", 0.6667, 0.6667, 0.2435], ["C", 0.8333, 0.0, 0.2435], ["C", 0.6667, 0.1667, 0.2435], ["C", 0.8333, 0.5, 0.2435], ["C", 0.0, 0.8333, 0.2435], ["C", 0.0, 0.3333, 0.2435], ["H", 0.1667, 0.6667, 0.2679], ["H", 0.3333, 0.0, 0.2679], ["H", 0.1667, 0.1667, 0.2679], ["H", 0.3333, 0.5, 0.2679], ["H", 0.5, 0.8333, 0.2679], ["H", 0.5, 0.3333, 0.2679], ["H", 0.6667, 0.6667, 0.2679], ["H", 0.8333, 0.0, 0.2679], ["H", 0.6667, 0.1667, 0.2679], ["H", 0.8333, 0.5, 0.2679], ["H", 0.0, 0.8333, 0.2679], ["H", 0.0, 0.3333, 0.2679], ["N", 0.0159, 0.5082, 0.661], ["O", 0.772, 0.115, 0.8925], ["La", 0.8303, 0.3276, 0.6928], ["Ti", 0.3075, 0.9635, 0.6864], ["O", 0.3793, 0.5902, 0.7711], ["La", 0.1335, 0.2282, 0.7525], ["O", 0.1571, 0.3128, 0.9612], ["O", 0.1324, 0.9457, 0.8523], ["N", 0.6774, 0.0069, 0.7104], ["N", 0.3083, 0.2191, 0.8446], ["O", 0.7164, 0.7713, 0.905], ["Ti", 0.9162, 0.5695, 0.8815], ["O", 0.5773, 0.25, 0.7848], ["O", 0.8421, 0.1646, 0.6584], ["Ti", 0.7077, 0.3995, 0.7594], ["O", 0.819, 0.1452, 0.9631], ["O", 0.0656, 0.3685, 0.7765], ["N", 0.6747, 0.8503, 0.6642], ["O", 0.4797, 0.9834, 0.6613], ["O", 0.7669, 0.4615, 0.905], ["Ti", 0.7443, 0.9729, 0.8214], ["La", 0.572, 0.9184, 0.9281], ["O", 0.8598, 0.684, 0.9621], ["La", 0.9419, 0.7874, 0.7029], ["La", 0.1178, 0.4819, 0.8236], ["O", 0.2364, 0.7332, 0.8367], ["N", 0.9691, 0.0049, 0.9082], ["O", 0.4195, 0.455, 0.897], ["La", 0.6609, 0.279, 0.8348], ["O", 0.8315, 0.4846, 0.7967], ["Ti", 0.0347, 0.6802, 0.9421], ["O", 0.305, 0.1672, 0.9619], ["O", 0.6635, 0.6305, 0.8099], ["O", 0.5029, 0.0181, 0.9628], ["O", 0.6662, 0.3316, 0.6597], ["Ti", 0.8193, 0.0172, 0.6848], ["Ti", 0.0461, 0.498, 0.7491], ["O", 0.4763, 0.6888, 0.7167], ["O", 0.7005, 0.8383, 0.9624], ["O", 0.7534, 0.1427, 0.8155], ["Ti", 0.1759, 0.1529, 0.6834], ["O", 0.4303, 0.7342, 0.8901], ["La", 0.8602, 0.3206, 0.9299], ["La", 0.5511, 0.4008, 0.6968], ["O", 0.0004, 0.6146, 0.7173], ["N", 0.1714, 0.5038, 0.7181], ["Ti", 0.1447, 0.6453, 0.6876], ["O", 0.1844, 0.0092, 0.7109], ["La", 0.269, 0.5357, 0.9255], ["Ti", 0.267, 0.3307, 0.8706], ["Ti", 0.3502, 0.087, 0.8731], ["O", 0.4245, 0.0207, 0.8377], ["Ti", 0.29, 0.4729, 0.6864], ["Ti", 0.9365, 0.1229, 0.881], ["La", 0.5724, 0.6447, 0.8616], ["O", 0.529, 0.2263, 0.8817], ["Ti", 0.1193, 0.0997, 0.8302], ["N", 0.8926, 0.9728, 0.8479], ["La", 0.6449, 0.0836, 0.7607], ["N", 0.3331, 0.8312, 0.7103], ["O", 0.162, 0.6601, 0.7713], ["N", 0.155, 0.8176, 0.6639], ["O", 0.1023, 0.2846, 0.9033], ["O", 0.0056, 0.9976, 0.9635], ["O", 0.3171, 0.4941, 0.8476], ["N", 0.1664, 0.3224, 0.662], ["O", 0.1708, 0.8305, 0.9634], ["O", 0.5654, 0.8509, 0.8385], ["La", 0.2362, 0.8935, 0.7969], ["O", 0.686, 0.3353, 0.9629], ["O", 0.6083, 0.257, 0.7249], ["O", 0.3613, 0.6988, 0.9623], ["O", 0.155, 0.0939, 0.7907], ["O", 0.4296, 0.8762, 0.7702], ["O", 0.4909, 0.5034, 0.961], ["O", 0.0749, 0.2432, 0.8462], ["O", 0.8514, 0.3495, 0.7463], ["O", 0.9991, 0.0004, 0.6606], ["O", 0.9845, 0.7946, 0.7903], ["O", 0.0757, 0.5948, 0.9063], ["Ti", 0.3949, 0.8433, 0.8593], ["Ti", 0.8456, 0.653, 0.8114], ["N", 0.3263, 0.1532, 0.6628], ["O", 0.9154, 0.4341, 0.8557], ["O", 0.3576, 0.9319, 0.8921], ["Ti", 0.5161, 0.8493, 0.6912], ["La", 0.515, 0.3403, 0.9297], ["La", 0.6205, 0.6931, 0.7624], ["O", 0.8196, 0.6562, 0.6623], ["O", 0.4685, 0.5052, 0.6609], ["O", 0.3002, 0.3237, 0.711], ["N", 0.8572, 0.6757, 0.8547], ["Ti", 0.3401, 0.7063, 0.7476], ["O", 0.2664, 0.1626, 0.9043], ["O", 0.3224, 0.6517, 0.6617], ["O", 0.7495, 0.9358, 0.7816], ["Ti", 0.1369, 0.1494, 0.9351], ["Ti", 0.8446, 0.8312, 0.9351], ["Ti", 0.9577, 0.8626, 0.8732], ["N", 0.6997, 0.547, 0.7385], ["N", 0.0153, 0.5199, 0.9623], ["O", 0.9768, 0.0805, 0.7138], ["O", 0.9668, 0.763, 0.9095]]}, "structure_after_r2scan": {"lattice_angstrom": [[9.228, 5.328, 0.0], [-9.228, 5.328, 0.0], [0.0, 0.0, 43.945]], "sites_fractional": [["Si", 0.9992, 0.4991, 0.6228], ["Si", 0.1601, 0.8279, 0.6241], ["Si", 0.9973, 0.9966, 0.6227], ["Si", 0.1616, 0.3289, 0.623], ["Si", 0.3281, 0.6625, 0.6232], ["Si", 0.3318, 0.1639, 0.6238], ["Si", 0.4913, 0.5005, 0.6236], ["Si", 0.6655, 0.8325, 0.6251], ["Si", 0.4945, 0.9954, 0.6238], ["Si", 0.6649, 0.332, 0.6229], ["Si", 0.8263, 0.6605, 0.6252], ["Si", 0.832, 0.1645, 0.6212], ["C", 0.1654, 0.6663, 0.6087], ["C", 0.3292, 0.9962, 0.6095], ["C", 0.1644, 0.1634, 0.6091], ["C", 0.3268, 0.4973, 0.6085], ["C", 0.4973, 0.83, 0.6102], ["C", 0.4974, 0.3338, 0.6101], ["C", 0.6624, 0.6645, 0.6103], ["C", 0.8314, 0.9972, 0.6088], ["C", 0.6624, 0.1628, 0.6095], ["C", 0.831, 0.4984, 0.6092], ["C", 0.9942, 0.8284, 0.6101], ["C", 0.9974, 0.3313, 0.6085], ["Si", 0.1668, 0.667, 0.5661], ["Si", 0.3323, 0.999, 0.5665], ["Si", 0.1664, 0.1661, 0.5662], ["Si", 0.332, 0.4996, 0.566], ["Si", 0.4995, 0.8325, 0.5667], ["Si", 0.4995, 0.3337, 0.5666], ["Si", 0.666, 0.6664, 0.5669], ["Si", 0.8329, 0.999, 0.5661], ["Si", 0.6656, 0.1658, 0.5663], ["Si", 0.833, 0.5001, 0.5664], ["Si", 0.9989, 0.8321, 0.5667], ["Si", 1.0, 0.3333, 0.5659], ["C", 0.1667, 0.5, 0.5521], ["C", 0.3333, 0.8333, 0.5521], ["C", 0.1667, 1.0, 0.5521], ["C", 0.3333, 0.3333, 0.5521], ["C", 0.5, 0.6667, 0.5521], ["C", 0.5, 0.1667, 0.5521], ["C", 0.6667, 0.5, 0.5521], ["C", 0.8333, 0.8333, 0.5521], ["C", 0.6667, 1.0, 0.5521], ["C", 0.8333, 0.3333, 0.5521], ["C", 0.0, 0.6667, 0.5521], ["C", 0.0, 0.1667, 0.5521], ["Si", 0.1667, 0.5, 0.509], ["Si", 0.3333, 0.8333, 0.509], ["Si", 0.1667, 1.0, 0.509], ["Si", 0.3333, 0.3333, 0.509], ["Si", 0.5, 0.6667, 0.509], ["Si", 0.5, 0.1667, 0.509], ["Si", 0.6667, 0.5, 0.509], ["Si", 0.8333, 0.8333, 0.509], ["Si", 0.6667, 1.0, 0.509], ["Si", 0.8333, 0.3333, 0.509], ["Si", 0.0, 0.6667, 0.509], ["Si", 0.0, 0.1667, 0.509], ["C", 0.1667, 0.6667, 0.4947], ["C", 0.3333, 0.0, 0.4947], ["C", 0.1667, 0.1667, 0.4947], ["C", 0.3333, 0.5, 0.4947], ["C", 0.5, 0.8333, 0.4947], ["C", 0.5, 0.3333, 0.4947], ["C", 0.6667, 0.6667, 0.4947], ["C", 0.8333, 0.0, 0.4947], ["C", 0.6667, 0.1667, 0.4947], ["C", 0.8333, 0.5, 0.4947], ["C", 0.0, 0.8333, 0.4947], ["C", 0.0, 0.3333, 0.4947], ["Si", 0.1667, 0.6667, 0.4517], ["Si", 0.3333, 0.0, 0.4517], ["Si", 0.1667, 0.1667, 0.4517], ["Si", 0.3333, 0.5, 0.4517], ["Si", 0.5, 0.8333, 0.4517], ["Si", 0.5, 0.3333, 0.4517], ["Si", 0.6667, 0.6667, 0.4517], ["Si", 0.8333, 0.0, 0.4517], ["Si", 0.6667, 0.1667, 0.4517], ["Si", 0.8333, 0.5, 0.4517], ["Si", 0.0, 0.8333, 0.4517], ["Si", 0.0, 0.3333, 0.4517], ["C", 1.0, 0.5, 0.4375], ["C", 0.1667, 0.8333, 0.4375], ["C", 0.0, 0.0, 0.4375], ["C", 0.1667, 0.3333, 0.4375], ["C", 0.3333, 0.6667, 0.4375], ["C", 0.3333, 0.1667, 0.4375], ["C", 0.5, 0.5, 0.4375], ["C", 0.6667, 0.8333, 0.4375], ["C", 0.5, 1.0, 0.4375], ["C", 0.6667, 0.3333, 0.4375], ["C", 0.8333, 0.6667, 0.4375], ["C", 0.8333, 0.1667, 0.4375], ["Si", 1.0, 0.5, 0.3944], ["Si", 0.1667, 0.8333, 0.3944], ["Si", 0.0, 0.0, 0.3944], ["Si", 0.1667, 0.3333, 0.3944], ["Si", 0.3333, 0.6667, 0.3944], ["Si", 0.3333, 0.1667, 0.3944], ["Si", 0.5, 0.5, 0.3944], ["Si", 0.6667, 0.8333, 0.3944], ["Si", 0.5, 1.0, 0.3944], ["Si", 0.6667, 0.3333, 0.3944], ["Si", 0.8333, 0.6667, 0.3944], ["Si", 0.8333, 0.1667, 0.3944], ["C", 0.1667, 0.6667, 0.3801], ["C", 0.3333, 0.0, 0.3801], ["C", 0.1667, 0.1667, 0.3801], ["C", 0.3333, 0.5, 0.3801], ["C", 0.5, 0.8333, 0.3801], ["C", 0.5, 0.3333, 0.3801], ["C", 0.6667, 0.6667, 0.3801], ["C", 0.8333, 0.0, 0.3801], ["C", 0.6667, 0.1667, 0.3801], ["C", 0.8333, 0.5, 0.3801], ["C", 0.0, 0.8333, 0.3801], ["C", 0.0, 0.3333, 0.3801], ["H", 0.1667, 0.6667, 0.3557], ["H", 0.3333, 0.0, 0.3557], ["H", 0.1667, 0.1667, 0.3557], ["H", 0.3333, 0.5, 0.3557], ["H", 0.5, 0.8333, 0.3557], ["H", 0.5, 0.3333, 0.3557], ["H", 0.6667, 0.6667, 0.3557], ["H", 0.8333, 0.0, 0.3557], ["H", 0.6667, 0.1667, 0.3557], ["H", 0.8333, 0.5, 0.3557], ["H", 0.0, 0.8333, 0.3557], ["H", 0.0, 0.3333, 0.3557], ["Si", 0.0061, 0.5046, 0.0008], ["Si", 0.1715, 0.8356, 0.0013], ["Si", 0.0036, 0.001, 0.0019], ["Si", 0.1661, 0.3317, 0.9996], ["Si", 0.3418, 0.6753, 0.9998], ["Si", 0.3299, 0.1674, 0.9994], ["Si", 0.4998, 0.502, 0.9983], ["Si", 0.6755, 0.8354, 0.0002], ["Si", 0.503, 0.0062, 0.9997], ["Si", 0.6717, 0.334, 0.0002], ["Si", 0.838, 0.6685, 0.0007], ["Si", 0.8315, 0.1629, 0.0001], ["C", 0.1734, 0.6706, 0.015], ["C", 0.3352, 0.0036, 0.0141], ["C", 0.1674, 0.1684, 0.0151], ["C", 0.3333, 0.5017, 0.0132], ["C", 0.5084, 0.8393, 0.0138], ["C", 0.5013, 0.3342, 0.0128], ["C", 0.669, 0.6661, 0.0137], ["C", 0.8374, 0.0008, 0.0151], ["C", 0.669, 0.1683, 0.015], ["C", 0.8367, 0.5024, 0.0145], ["C", 0.0033, 0.8344, 0.015], ["C", 0.0004, 0.3329, 0.0136], ["Si", 0.168, 0.6672, 0.0575], ["Si", 0.3337, 0.0009, 0.0571], ["Si", 0.1668, 0.1671, 0.0576], ["Si", 0.3329, 0.5, 0.0567], ["Si", 0.5018, 0.8346, 0.057], ["Si", 0.4999, 0.3332, 0.0565], ["Si", 0.6668, 0.6661, 0.057], ["Si", 0.8337, 0.0001, 0.0576], ["Si", 0.6669, 0.1668, 0.0574], ["Si", 0.8337, 0.5003, 0.0573], ["Si", 0.0004, 0.8333, 0.0577], ["Si", 1.0, 0.3331, 0.0569], ["C", 0.1667, 0.5, 0.0715], ["C", 0.3333, 0.8333, 0.0715], ["C", 0.1667, 1.0, 0.0715], ["C", 0.3333, 0.3333, 0.0715], ["C", 0.5, 0.6667, 0.0715], ["C", 0.5, 0.1667, 0.0715], ["C", 0.6667, 0.5, 0.0715], ["C", 0.8333, 0.8333, 0.0715], ["C", 0.6667, 1.0, 0.0715], ["C", 0.8333, 0.3333, 0.0715], ["C", 0.0, 0.6667, 0.0715], ["C", 0.0, 0.1667, 0.0715], ["Si", 0.1667, 0.5, 0.1146], ["Si", 0.3333, 0.8333, 0.1146], ["Si", 0.1667, 1.0, 0.1146], ["Si", 0.3333, 0.3333, 0.1146], ["Si", 0.5, 0.6667, 0.1146], ["Si", 0.5, 0.1667, 0.1146], ["Si", 0.6667, 0.5, 0.1146], ["Si", 0.8333, 0.8333, 0.1146], ["Si", 0.6667, 1.0, 0.1146], ["Si", 0.8333, 0.3333, 0.1146], ["Si", 0.0, 0.6667, 0.1146], ["Si", 0.0, 0.1667, 0.1146], ["C", 0.1667, 0.6667, 0.1289], ["C", 0.3333, 0.0, 0.1289], ["C", 0.1667, 0.1667, 0.1289], ["C", 0.3333, 0.5, 0.1289], ["C", 0.5, 0.8333, 0.1289], ["C", 0.5, 0.3333, 0.1289], ["C", 0.6667, 0.6667, 0.1289], ["C", 0.8333, 0.0, 0.1289], ["C", 0.6667, 0.1667, 0.1289], ["C", 0.8333, 0.5, 0.1289], ["C", 0.0, 0.8333, 0.1289], ["C", 0.0, 0.3333, 0.1289], ["Si", 0.1667, 0.6667, 0.1719], ["Si", 0.3333, 0.0, 0.1719], ["Si", 0.1667, 0.1667, 0.1719], ["Si", 0.3333, 0.5, 0.1719], ["Si", 0.5, 0.8333, 0.1719], ["Si", 0.5, 0.3333, 0.1719], ["Si", 0.6667, 0.6667, 0.1719], ["Si", 0.8333, 0.0, 0.1719], ["Si", 0.6667, 0.1667, 0.1719], ["Si", 0.8333, 0.5, 0.1719], ["Si", 0.0, 0.8333, 0.1719], ["Si", 0.0, 0.3333, 0.1719], ["C", 1.0, 0.5, 0.1861], ["C", 0.1667, 0.8333, 0.1861], ["C", 0.0, 0.0, 0.1861], ["C", 0.1667, 0.3333, 0.1861], ["C", 0.3333, 0.6667, 0.1861], ["C", 0.3333, 0.1667, 0.1861], ["C", 0.5, 0.5, 0.1861], ["C", 0.6667, 0.8333, 0.1861], ["C", 0.5, 1.0, 0.1861], ["C", 0.6667, 0.3333, 0.1861], ["C", 0.8333, 0.6667, 0.1861], ["C", 0.8333, 0.1667, 0.1861], ["Si", 1.0, 0.5, 0.2292], ["Si", 0.1667, 0.8333, 0.2292], ["Si", 0.0, 0.0, 0.2292], ["Si", 0.1667, 0.3333, 0.2292], ["Si", 0.3333, 0.6667, 0.2292], ["Si", 0.3333, 0.1667, 0.2292], ["Si", 0.5, 0.5, 0.2292], ["Si", 0.6667, 0.8333, 0.2292], ["Si", 0.5, 1.0, 0.2292], ["Si", 0.6667, 0.3333, 0.2292], ["Si", 0.8333, 0.6667, 0.2292], ["Si", 0.8333, 0.1667, 0.2292], ["C", 0.1667, 0.6667, 0.2435], ["C", 0.3333, 0.0, 0.2435], ["C", 0.1667, 0.1667, 0.2435], ["C", 0.3333, 0.5, 0.2435], ["C", 0.5, 0.8333, 0.2435], ["C", 0.5, 0.3333, 0.2435], ["C", 0.6667, 0.6667, 0.2435], ["C", 0.8333, 0.0, 0.2435], ["C", 0.6667, 0.1667, 0.2435], ["C", 0.8333, 0.5, 0.2435], ["C", 0.0, 0.8333, 0.2435], ["C", 0.0, 0.3333, 0.2435], ["H", 0.1667, 0.6667, 0.2679], ["H", 0.3333, 0.0, 0.2679], ["H", 0.1667, 0.1667, 0.2679], ["H", 0.3333, 0.5, 0.2679], ["H", 0.5, 0.8333, 0.2679], ["H", 0.5, 0.3333, 0.2679], ["H", 0.6667, 0.6667, 0.2679], ["H", 0.8333, 0.0, 0.2679], ["H", 0.6667, 0.1667, 0.2679], ["H", 0.8333, 0.5, 0.2679], ["H", 0.0, 0.8333, 0.2679], ["H", 0.0, 0.3333, 0.2679], ["N", 0.014, 0.5076, 0.6612], ["O", 0.771, 0.1176, 0.8935], ["La", 0.8335, 0.3313, 0.6933], ["Ti", 0.3082, 0.9646, 0.6862], ["O", 0.3772, 0.5927, 0.7712], ["La", 0.1438, 0.2342, 0.7531], ["O", 0.1575, 0.3145, 0.9615], ["O", 0.1272, 0.9499, 0.8534], ["N", 0.6785, 0.0043, 0.7112], ["N", 0.3098, 0.2248, 0.8455], ["O", 0.7223, 0.7784, 0.9046], ["Ti", 0.9154, 0.5711, 0.8816], ["O", 0.5682, 0.2483, 0.7849], ["O", 0.8416, 0.1662, 0.6589], ["Ti", 0.7017, 0.401, 0.7597], ["O", 0.8183, 0.1456, 0.9633], ["O", 0.0636, 0.3674, 0.7762], ["N", 0.673, 0.852, 0.6644], ["O", 0.4784, 0.9822, 0.6614], ["O", 0.7672, 0.4645, 0.9056], ["Ti", 0.7397, 0.977, 0.8222], ["La", 0.5774, 0.9209, 0.9289], ["O", 0.8597, 0.6849, 0.9624], ["La", 0.9425, 0.7868, 0.7025], ["La", 0.1126, 0.4819, 0.8239], ["O", 0.2281, 0.7328, 0.8375], ["N", 0.972, 0.0111, 0.9089], ["O", 0.4205, 0.4612, 0.897], ["La", 0.6543, 0.2803, 0.8354], ["O", 0.8168, 0.4837, 0.798], ["Ti", 0.0319, 0.6813, 0.9423], ["O", 0.3054, 0.1694, 0.9622], ["O", 0.66, 0.6432, 0.8104], ["O", 0.5025, 0.0155, 0.963], ["O", 0.6677, 0.3311, 0.66], ["Ti", 0.8214, 0.0194, 0.685], ["Ti", 0.0463, 0.4978, 0.7491], ["O", 0.474, 0.6907, 0.7167], ["O", 0.7026, 0.8394, 0.9625], ["O", 0.7505, 0.1477, 0.8163], ["Ti", 0.1757, 0.1535, 0.6837], ["O", 0.4296, 0.7411, 0.8911], ["La", 0.8578, 0.3216, 0.9304], ["La", 0.5541, 0.4057, 0.6959], ["O", 0.0014, 0.6142, 0.7168], ["N", 0.1725, 0.5068, 0.718], ["Ti", 0.1443, 0.6463, 0.6869], ["O", 0.184, 0.0107, 0.711], ["La", 0.2654, 0.5403, 0.9257], ["Ti", 0.2655, 0.3367, 0.8711], ["Ti", 0.3463, 0.0897, 0.8742], ["O", 0.4178, 0.0206, 0.8385], ["Ti", 0.2896, 0.4732, 0.686], ["Ti", 0.9355, 0.126, 0.8819], ["La", 0.5685, 0.6523, 0.8623], ["O", 0.5279, 0.225, 0.8827], ["Ti", 0.1208, 0.1031, 0.8311], ["N", 0.8878, 0.9765, 0.8487], ["La", 0.6428, 0.0875, 0.7614], ["N", 0.3319, 0.8333, 0.7103], ["O", 0.159, 0.6594, 0.7716], ["N", 0.1545, 0.8174, 0.664], ["O", 0.101, 0.2907, 0.9037], ["O", 0.0072, 0.9981, 0.9639], ["O", 0.312, 0.4998, 0.8485], ["N", 0.1646, 0.3226, 0.6624], ["O", 0.1671, 0.8298, 0.9636], ["O", 0.5614, 0.8581, 0.8394], ["La", 0.2346, 0.8954, 0.7978], ["O", 0.6835, 0.3344, 0.9632], ["O", 0.609, 0.2624, 0.7253], ["O", 0.3619, 0.698, 0.9628], ["O", 0.1583, 0.0963, 0.7915], ["O", 0.4266, 0.8786, 0.7702], ["O", 0.4923, 0.5041, 0.9616], ["O", 0.0747, 0.2445, 0.8469], ["O", 0.8493, 0.3554, 0.7473], ["O", 0.9976, 0.0011, 0.6609], ["O", 0.9831, 0.7956, 0.7912], ["O", 0.0751, 0.5973, 0.906], ["Ti", 0.3867, 0.8451, 0.8602], ["Ti", 0.8383, 0.6563, 0.8116], ["N", 0.3264, 0.1538, 0.6631], ["O", 0.9115, 0.4347, 0.8558], ["O", 0.3444, 0.93, 0.8925], ["Ti", 0.5186, 0.8507, 0.6911], ["La", 0.5163, 0.3459, 0.93], ["La", 0.6182, 0.7013, 0.7623], ["O", 0.8162, 0.6541, 0.6625], ["O", 0.4673, 0.5067, 0.6606], ["O", 0.3038, 0.327, 0.7106], ["N", 0.8522, 0.6754, 0.8549], ["Ti", 0.3375, 0.7085, 0.7477], ["O", 0.2677, 0.1689, 0.9051], ["O", 0.3217, 0.6527, 0.6618], ["O", 0.7461, 0.9408, 0.7823], ["Ti", 0.1391, 0.153, 0.9361], ["Ti", 0.8494, 0.8362, 0.9355], ["Ti", 0.9484, 0.8621, 0.8735], ["N", 0.6981, 0.5512, 0.739], ["N", 0.0163, 0.521, 0.9621], ["O", 0.9832, 0.092, 0.7137], ["O", 0.9664, 0.766, 0.9096]]}, "definitions": "The barrier for holes is the channel's valence edge less the insulator's, and that for electrons is the insulator's conduction edge less the channel's. By our own rule, the glass's valence edge passes over one filled level for every 20 anions, which in oxides usually puts it 0.2 to 0.7 eV under the highest, and with nitrogen can put it further. Its conduction edge passes over up to as many empty levels that are spread over fewer than ten atoms.", "run_times": ["r²SCAN and HSE06 on the channel's crystal (8 atoms): 8 s on 16 vCPUs (Intel Xeon).", "melt, quench and vibrations of the glass with PET-MAD, 6 runs (100 atoms): 874 to 1,607 s each on 4 vCPUs (Intel Xeon).", "r²SCAN relaxation of the glass in the DFT code, 6 runs (100 atoms): 153 to 764 s each on 16 vCPUs (AMD EPYC, Intel Xeon).", "levels of the glass in the DFT code, once with HSE06 and twice with dielectric-dependent PBE0, 6 runs (100 atoms): 286 to 585 s each on 16 vCPUs (AMD EPYC, Intel Xeon).", "melt and quench of the insulator on the channel with PET-MAD, 10 runs (271 atoms): 593 to 1,262 s each on 16 vCPUs (AMD EPYC, Intel Xeon).", "r²SCAN relaxation of the stack in the DFT code, 10 runs (367 atoms): 201 to 1,029 s each on 16 vCPUs (AMD EPYC, Intel Xeon)."]}